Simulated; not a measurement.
{"formula": "Mg2MoPd9", "space_group": "P4/mmm", "property": "plasma frequency and Fermi velocity", "method": {"name": "r²SCAN", "program": "The DFT code and BoltzTraP2 26.3.1", "known_error": "In our tests on 28 metals, its plasma frequencies missed the measured ones by 13% in the median and were mostly too high, most of all in the magnets Fe and FeSn, at 1.7 and 2.6 times the measured."}, "notes": ["BoltzTraP2 interpolated the bands from 728 irreducible k-points. The sums over the Fermi surface are at 300 K, without spin–orbit coupling. The plasma frequency is Drude's, unscreened. All electrons are taken to have one mean free path λ, which isn't calculated. Correlations that make electrons heavier are left out."], "values": {"plasma_frequency_eV": 3.29, "rms_fermi_velocity_1e5_m_per_s": 3.12, "resistivity_times_mean_free_path_1e-16_ohm_m2": 18.0, "lowest_plasma_frequency_eV": 2.1, "highest_plasma_frequency_eV": 3.75, "resistivity_times_mean_free_path_along_best_axis_1e-16_ohm_m2": 15.1, "resistivity_times_mean_free_path_along_worst_axis_1e-16_ohm_m2": 29.1}, "structure": {"cell": {"a": 3.906, "c": 11.859}, "sites": [["Mg", "2g", 0, 0, 0.3364], ["Mo", "1a", 0, 0, 0], ["Pd", "1c", 0.5, 0.5, 0], ["Pd", "2e", 0, 0.5, 0.5], ["Pd", "2h", 0.5, 0.5, 0.329], ["Pd", "4i", 0, 0.5, 0.1592]], "relaxed_in": "r²SCAN", "starting_structure": "a calculated one from the Alexandria database"}, "ground_state": {"method": "r²SCAN", "program": "dft", "energy_above_hull_meV_per_atom": 12, "magnetic_order": "none"}, "notes_on_the_results": {"notes": ["The plasma frequency is 3.75 eV in the ab plane and 2.10 along c, with a root mean square of 3.29. On their own k-mesh, these sums have 0.64 states per eV and atom at the Fermi level.", "The resistivity times λ is 15.1 × 10⁻¹⁶ Ω m² in the ab plane and 29.1 along c, with a harmonic mean of 18.0."]}, "run_times": {"this_property": ["r²SCAN single point with band energies (12 atoms, 256 k-points, bands at 56 k-points): 27 s on 4 vCPUs (Intel Xeon).", "r²SCAN single point with band energies, 6 runs (12 atoms, 256 k-points): from 17 s (bands at 126 k-points) to 31 s (bands at 728 k-points) on 16 vCPUs (Intel Xeon), summing to 2.3 min.", "BoltzTraP2, band interpolation and Boltzmann transport, 4 runs (12 atoms, 10 bands): from 3 s (56 irreducible k-points) to 7 s (728 irreducible k-points) on 4 vCPUs (AMD EPYC), summing to 18 s.", "Together these used 40 vCPU-minutes."]}}